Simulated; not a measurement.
{"formula": "Ba5V3O12Cl", "space_group": "P6_3/m", "property": "elastic stiffness", "method": {"name": "r²SCAN, from the stresses under strains of about 1% with the atoms relaxed, at 0 K", "program": "dft", "known_error": "In our tests of r²SCAN on semiconductors and insulators without moments, the bulk modulus was typically 6% from the measured one (167 crystals), and the shear modulus 4%, mostly too high (57)."}, "notes": ["The constants are the independent ones, in Voigt's notation, with x along a and y in the plane of a and b.", "The first three moduli are a polycrystal's, as Hill's means of Reuss's and Voigt's bounds, and they give the sound speeds and the Debye temperature. The hydrostatic bulk modulus is a single crystal's, in the limit of zero pressure. The minimum conductivity is Cahill's estimate of what vibrations alone would carry in the same solid fully disordered, at high temperature, and isn't the crystal's.", "An elastically stable crystal can still have unstable vibrations.", "The remaining notes are on the crystal's structure and ground state.", "In our tests on thirteen oxides of pentavalent V, the gap in r²SCAN was from 13% narrower than the measured one to 30% wider, and more often wider."], "values": {"bulk_modulus_GPa": 61.2, "shear_modulus_GPa": 29.5, "young_modulus_GPa": 76.1, "poisson_ratio": 0.29, "elastically_stable": true, "elastic_constants_GPa": {"C11": 92.6, "C12": 35.5, "C13": 44.7, "C33": 123, "C44": 29.0}, "density_g_per_cm3": 4.71, "hydrostatic_bulk_modulus_GPa": 60.3, "bulk_modulus_bounds_GPa": [60.3, 62.1], "shear_modulus_bounds_GPa": [29.3, 29.6], "universal_anisotropy_index": 0.07, "bulk_over_shear_modulus": 2.08, "young_moduli_along_x_y_z_GPa": [71.5, 71.5, 92.3], "linear_compressibilities_along_x_y_z_per_TPa": [6.66, 6.66, 3.27], "longitudinal_sound_speed_km_per_s": 4.62, "transverse_sound_speed_km_per_s": 2.5, "mean_sound_speed_km_per_s": 2.79, "debye_temperature_K": 318, "minimum_lattice_thermal_conductivity_W_per_m_K": 0.78}, "structure": {"cell": {"a": 10.58, "c": 7.756}, "sites": [["Ba", "4f", "1/3", "2/3", 0.0013], ["Ba", "6h", 0.0101, 0.257, 0.25], ["V", "6h", 0.4058, 0.3706, 0.25], ["O", "6h", 0.1518, 0.6722, 0.25], ["O", "6h", 0.5306, 0.1239, 0.25], ["O", "12i", 0.0964, 0.3558, 0.5742], ["Cl", "2b", 0, 0, 0]], "relaxed_in": "r²SCAN", "starting_structure": "a measured one from the Crystallography Open Database"}, "ground_state": {"method": "r²SCAN", "program": "dft", "energy_above_hull_meV_per_atom": 0, "magnetic_order": "none"}, "run_times": {"this_property": ["r²SCAN relaxation in a fixed cell for the elastic constants, 5 runs (42 atoms, 36 k-points): from 32 s (6 steps) to 45 s (5 steps) on 16 vCPUs, summing to 3.0 min."]}}